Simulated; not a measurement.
{"formula": "Ce2NiIr", "space_group": "P2_1/m", "property": "Mössbauer parameters", "of": {"nucleus": "193Ir"}, "method": {"name": "r²SCAN", "program": "dft", "known_error": "These runs use the DFT code's usual PAW data, as the ground state did."}, "notes": ["The hyperfine field rests on the calculated magnetic order, leaves out its orbital and dipolar parts, which can be as large, and isn't given as a value. It has hardly been tested at this nucleus, and may be several times off.", "Spin–orbit coupling is left out, which can move the gradients at and beside Ce and Ir. In our tests it moved some heavy elements' by next to nothing, and Bi's in Bi₂Se₃ by over half.", "The gradients are those of the magnetic state, whose order, uneven filling of the orbitals or slight distortion can give a site a gradient or an asymmetry that the structure's symmetry forbids.", "Where the asymmetry is near 1, the signs and Vzz's axis say little.", "The remaining notes are on the crystal's structure and ground state.", "r²SCAN leaves the 4f electron of trivalent Ce at the Fermi level, which can make an insulator a metal. A partly filled 4f shell has several states in r²SCAN, and a calculation can end in one that is up to 0.1 eV per atom above the lowest."], "caution": "The crystal's structure or ground state is in some doubt; see the notes after the results.", "values": {"sites": {"Ir": {"isomer_shift_mm_per_s": 3.08, "quadrupole_splitting_mm_per_s": -4.58, "Vzz_1e21_V_per_m2": -26.8, "asymmetry": 0.82, "Vzz_axis": "towards a neighbouring Ce", "contact_hyperfine_field_T": null}}}, "structure": {"cell": {"a": 5.879, "b": 4.094, "c": 7.411, "beta": 108.26}, "sites": [["Ce", "2e", 0.2295, 0.25, 0.4319], ["Ce", "2e", 0.2298, 0.25, 0.9355], ["Ni", "2e", 0.6752, 0.25, 0.7962], ["Ir", "2e", 0.6819, 0.25, 0.2921]], "relaxed_in": "r²SCAN", "starting_structure": "a calculated one from the Alexandria database"}, "ground_state": {"method": "r²SCAN", "program": "dft", "energy_above_hull_meV_per_atom": 46, "magnetic_order": "ferromagnetic", "kind_of_order_is_decided_in_this_method": false}, "notes_on_the_results": {"notes": ["The parameters are for atoms at rest. Velocities are for the γ ray of 73 keV. The splitting has the sign of eQVzz, for the ground level's tabulated quadrupole moment Q of +751 mb (Stone, IAEA, INDC(NDS)-0833, 2021).", "At Ir the calculation gives a contact hyperfine field of −20.3 T, counted as positive along the crystal's net spin moment.", "By Löwdin's projections in the DFT code, Ir's d orbitals hold 7.97 electrons, and dxy + dx²−y² − (dxz + dyz)/2 − dz² is −0.02, with z along the axis of Vzz. These counts move charge from anions to cations, so they compare only between sites with like neighbours, and to about 0.03 electron. A positive imbalance makes Vzz more positive, but uneven p orbitals, which aren't counted, often outweigh it.", "The isomer shift is against Ir metal, from the density at the nucleus by a straight line that is fitted to the measured shifts of 7 sites. So few sites make the known error itself unsure, and five of them are complex ions, which we calculated in salts of our own choice.", "The remaining notes are on the crystal's structure and ground state.", "The magnetic order is undecided, since the lowest states are too close to rank with confidence. DFT often gives a metal weak moments that the real one lacks, so this one's may not be real."]}, "run_times": {"this_property": ["r²SCAN single point with electric field gradients (8 atoms, 2,376 k-points, spin-polarised): 8.0 min on 16 vCPUs (Intel Xeon).", "r²SCAN single point with electric field gradients on a coarser k-mesh as a check (8 atoms, 1,056 k-points, spin-polarised): 2.8 min on 16 vCPUs (Intel Xeon).", "r²SCAN single point (8 atoms, 588 k-points, spin-polarised): 7.5 min on 16 vCPUs (Intel Xeon).", "Together these used 4.9 vCPU-hours."]}}